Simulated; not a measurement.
{"formula": "BaV2As2", "space_group": "I4/mmm", "property": "plasma frequency and Fermi velocity", "method": {"name": "r²SCAN", "program": "The DFT code and BoltzTraP2 26.3.1", "known_error": "In our tests on 28 metals, its plasma frequencies missed the measured ones by 13% in the median and were mostly too high, most of all in the magnets Fe and FeSn, at 1.7 and 2.6 times the measured."}, "notes": ["BoltzTraP2 interpolated the bands from 110 irreducible k-points. The sums over the Fermi surface are at 300 K, without spin–orbit coupling. The plasma frequency is Drude's, unscreened. All electrons are taken to have one mean free path λ, which isn't calculated. Correlations that make electrons heavier are left out.", "These are the figures of the magnetic order that is given, and can change much with that order.", "The remaining notes are on the crystal's structure and ground state.", "r²SCAN's large moments on V made several metals' volumes over 5% too large in our tests."], "caution": "The crystal's structure or ground state is in some doubt; see the notes after the results.", "values": {"plasma_frequency_eV": 2.72, "rms_fermi_velocity_1e5_m_per_s": 3.96, "resistivity_times_mean_free_path_1e-16_ohm_m2": 27.2, "lowest_plasma_frequency_eV": 1.85, "highest_plasma_frequency_eV": 3.06, "resistivity_times_mean_free_path_along_best_axis_1e-16_ohm_m2": 21.1, "resistivity_times_mean_free_path_along_worst_axis_1e-16_ohm_m2": 63.6}, "structure": {"cell": {"a": 3.998, "c": 13.9}, "sites": [["Ba", "2a", 0, 0, 0], ["V", "4d", 0, 0.5, 0.25], ["As", "4e", 0, 0, 0.3608]], "relaxed_in": "r²SCAN", "starting_structure": "a calculated one from the Alexandria database"}, "ground_state": {"method": "r²SCAN", "program": "dft", "energy_above_hull_meV_per_atom": 0, "magnetic_order": "antiferromagnetic"}, "notes_on_the_results": {"notes": ["The plasma frequency is 3.06 eV in the ab plane and 1.85 along c, with a root mean square of 2.72. On their own k-mesh, these sums have 0.40 states per eV and atom at the Fermi level.", "The resistivity times λ is 21.1 × 10⁻¹⁶ Ω m² in the ab plane and 63.6 along c, with a harmonic mean of 27.2.", "The remaining notes are on the crystal's structure and ground state.", "Only some starts reach its moments, and DFT often gives such a metal moments that the real one lacks, so this one's may not be real."]}, "run_times": {"this_property": ["r²SCAN single point with band energies, 3 runs (10 atoms, 512 k-points, spin-polarised): from 14 s (bands at 45 k-points) to 27 s (bands at 320 k-points) on 16 vCPUs (AMD EPYC), summing to 61 s.", "BoltzTraP2, band interpolation and Boltzmann transport, 2 runs (10 atoms): 5 s (14 bands, 45 irreducible k-points) and 5 s (16 bands, 110 irreducible k-points) on 4 vCPUs (AMD EPYC).", "Together these used 17 vCPU-minutes."]}}